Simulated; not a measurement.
{"step": "Ir(acac)(CO)2* → Ir(CO)2* + acac*", "covered_by": "Al*, 8 in the cell, or 4.4 a nm²", "abbreviations": {"acac": "acetylacetonate, C5H7O2"}, "face": "Ir(211)", "about": "Part of a network of reactions for the thermal atomic layer deposition of Ir on itself. The slab was cut from the crystal at rev-vdW-DF2's lattice (a = 3.859 Å), and is 8.5 Å thick, with its lowest 50% of atoms held. It has (111) terraces three atoms wide, between (100) steps. In rev-vdW-DF2's tests of this slab with Cl, CO and an adatom, a finer k-mesh than the energies' moved an energy of adsorption by up to 0.008 eV (0.4%), a wider cell (where the site was the same) by 0.009 eV (0.5%), and more held layers by 0.02 eV (1.2%), where the percentages are of those energies' mean size.", "method": "Plane-wave PAW DFT in our DFT code. rev-vdW-DF2 made the structures and vibrations, from starts that learned potentials proposed, and r²SCAN+rVV10, optB88-vdW and RPBE are single points on those structures. optB88-vdW is close kin to rev-vdW-DF2, so their agreement shows little. RPBE has no dispersion, so it binds large fragments too weakly, to the slab and to each other. A star marks what is adsorbed. Energies are electronic, with no zero-point energy unless they say so. PET-MAD ran with D3 dispersion. The slab is Ir120, with its lowest 60 atoms held, in a cell of 1.82 nm² by 27.5 Å, with a dipole correction. Its k-mesh is 2×2 shifted for structures and 2×2 shifted for energies, which are extrapolated from a Gaussian smearing of 0.2 eV. Each energy had a search for lower electronic states. rev-vdW-DF2's also tested for a magnet, and the other methods have spin only where it found one. In a bond or a structure the slab's atoms are marked (s) and the layer's (l), and z is from the slab's highest atom under the layer alone. Atoms count as bonded within 1.22 times the sum of their covalent radii plus 0.1 Å, and hollows of different stacking aren't told apart. Wavenumbers are with the slab held still, so by the reduced mass the stretch of a bond to one of its atoms is too low, by up to about half where that atom is much the lighter. The layer is held still too, so the stretch of a heavy atom's bond to one of its light atoms can be several times too low. The layer serves as the surface. Its atoms stay near their places in the lowest arrangement found in which all touch the slab, and none of the slab's moves by over about 1.8 Å. Each energy is taken against that layer alone. Whatever the equation names is added to the whole layer. Whether such a layer would form, or last at a process's temperature, isn't tested here. Each reactant and product is at its lowest found, in a cell of its own with the whole layer.", "the_layer_alone_in_rev-vdW-DF2": {"copies_by_their_bonds": {"Al to 5 Ir": 8}, "contacts_of_bonding_length_between_copies": {"Al–Al": 6}}, "search": "The learned potential PET-MAD began 32 scans, and refined the lowest. DFT tried 2 of its lowest paths, and a lower one may exist. Moves between sites are taken to be faster than the step.", "known_errors": ["Against 15 barriers of small molecules on Ru, Rh, Ir and NiAl, derived from measurements (three are those of functionals that match molecular beams, one of them RPBE), the mean absolute error was 0.41 eV (46% of the mean size) in rev-vdW-DF2, 0.50 (55%) in r²SCAN+rVV10, 0.35 (39%) in optB88-vdW and 0.16 (18%) in RPBE. On average rev-vdW-DF2 put the 7 from the gas 0.56 eV (77%) too low, the 5 splittings on the surface 0.29 eV (31%) too low and the 3 recombinations 0.28 eV (22%) too high. In rev-vdW-DF2, 29 differences between them of over 0.2 eV (0.87 on average) were 58% off, and 86% had the right sign. So rev-vdW-DF2 missed our pass mark (0.2 eV and 25%, with differences under 50% off and 85% right in sign). RPBE met it. Trends between faces are barely tested. No measured case had a halogen, a precursor or a large ligand, or was on Mo or a silicide.", "In all 26 whole reactions that were checked against tabulated enthalpies (of metal halides, carbonyls and RuO₄), all four methods put the way from the gaseous precursor to the film too far uphill, by a mean 1.6 to 1.9 eV a molecule (47% to 57% of the mean size). Their spread doesn't show this error, and how it's shared among the steps is unknown.", "That check is of clean faces. Among spectators only two values were checked, water's binding among O on Ru and CO's barrier to burning among O on Rh (with 0.44 of a layer, against the measured 0.5), and the mean absolute error was 0.18 eV (20% of the mean size) in rev-vdW-DF2, 0.33 (37%) in r²SCAN+rVV10, 0.18 (21%) in optB88-vdW and 0.27 (30%) in RPBE. These are too few for a pass.", "A lower arrangement may exist. A fragment that is no step's reactant has seldom had such a start.", "Of 161 random states and tops on covered faces, a search twice as long from another seed found one lower by over 0.1 eV for 29 (18%), by 1.12 eV at most, and only a higher one for 25. It found one for 1 of the 2 that had none.", "In 14 random cases with no spin in the narrower cells, VASP's r²SCAN+rVV10 gave the saddles' heights over their two ends within 0.008 eV of this program's on average (1.0% of their mean size), and 0.04 eV at worst."], "outcome": "On the lowest proposed path DFT found no saddle, and its start relaxed straight to the products. The top is no stationary point: DFT relaxed it with its reacting coordinates held where PET-MAD's path was highest, and with springs on any other bond within the adsorbate that was about to part.", "top_above_the_reactants_eV": {"covered": {"rev-vdW-DF2": 0.08, "r²SCAN+rVV10": 0.09, "optB88-vdW": 0.1, "RPBE": 0.31, "range": "0.23 eV, 159% of their mean size (0.02 eV without RPBE)"}, "clean": {"rev-vdW-DF2": 0.06, "r²SCAN+rVV10": 0.1, "optB88-vdW": 0.04, "RPBE": -0.08}}, "top_above_the_free_molecule_eV": {"covered": {"rev-vdW-DF2": -3.8, "r²SCAN+rVV10": -4.49, "optB88-vdW": -3.88, "RPBE": -1.45, "range": "3.04 eV, 89% of their mean size (0.69 eV without RPBE)", "signs": "agree"}, "clean": {"rev-vdW-DF2": -4.3, "r²SCAN+rVV10": -4.99, "optB88-vdW": -4.21, "RPBE": -2.05}}, "rates": {"about": "By transition-state theory, at kT/h over the highest in free energy of the top and the two sides, with no tunnelling, diffusion or count of equivalent paths. Where two fragments meet, a constant is per site, and is to be multiplied by both coverages. The adsorbate's atoms vibrate harmonically on a rigid slab, with imaginary modes and those under 50 cm⁻¹ raised to that, which understates the entropy of what is loosely bound. They leave out the layer's own vibrations and the entropy of its arrangements. The products apart have no energy here, so no rise to them is counted.", "°C": [200, 300, 400], "forward": {"rev-vdW-DF2_zero_point_change_to_the_top_eV": -0.05, "rev-vdW-DF2_prefactor_over_the_top_at_300_°C_per_s": "2.0e+11", "log10_rate_constant_per_s": {"rev-vdW-DF2": [10.9, 11.0, 11.0], "r²SCAN+rVV10": [10.8, 10.9, 11.0], "optB88-vdW": [10.7, 10.8, 10.9], "RPBE": [8.4, 8.9, 9.3], "range": [2.5, 2.1, 1.7], "range_without_RPBE": [0.2, 0.2, 0.1]}}, "from_the_gas": {"about": "Of an ideal gas that is trapped at every collision, and then either leaves or takes this step, on 15 sites a nm².", "collisions_per_site_and_s_at_10_Pa": [4300.0, 3900.0, 3600.0], "log10_chance_per_collision": {"rev-vdW-DF2": [0.0, 0.0, 0.0], "r²SCAN+rVV10": [0.0, 0.0, 0.0], "optB88-vdW": [0.0, 0.0, 0.0], "RPBE": [0.0, 0.0, 0.0], "range": [0.0, 0.0, 0.0], "range_without_RPBE": [0.0, 0.0, 0.0]}}}, "in_rev-vdW-DF2": {"apart": {"Ir(acac)(CO)2*": "Ir to 1 Al and 2 Ir; O to 1 Ir; O to 1 Al (×2); C to 1 Al and 1 Ir"}, "along_the_path": {"top": {"eV_against_the_top_on_the_structures_mesh": 0.0, "parting_Ir1–O7_Å": 2.4, "bonded": "Ir to 3 Ir; O to 1 Al (×4); C to 1 Al; C to 1 Al and 1 Ir"}, "after": {"eV_against_the_top_on_the_structures_mesh": -0.12, "parting_Ir1–O7_Å": 2.87, "bonded": "Ir to 3 Ir; O to 1 Al (×4); C to 1 Al; C to 1 Al and 1 Ir"}}, "at_the_top": {"bonds_to_the_slab_Å": {"Ir1–Ir(s)": [2.64, 2.66, 2.82], "O7–Al(l)": [2.35], "C8–Al(l)": [2.44], "O15–Al(l)": [1.83], "C16–Ir(s)": [1.99], "C16–Al(l)": [2.4], "O17–Al(l)": [1.85], "O19–Al(l)": [1.97]}, "own_bonds_Å": {"C2–C6": 1.49, "C6–O7": 1.27, "C6–C8": 1.45, "C8–C10": 1.43, "C10–C11": 1.48, "C10–O15": 1.29, "Ir1–C16": 1.99, "C16–O17": 1.3, "Ir1–C18": 1.81, "C18–O19": 1.22}, "bader_charge_e": -1.9, "bader_charges_e": {"Ir1": 0.44, "C2": -0.01, "C6": 0.79, "O7": -1.17, "C8": -0.32, "C10": 0.73, "C11": -0.0, "O15": -1.3, "C16": 0.49, "O17": -1.29, "C18": 0.72, "O19": -1.32}, "work_function_eV": {"the_layer_alone": 4.86, "with_it": 4.35}, "wavenumbers_cm-1": "24 62 69 83 86 114 121 127 136 139 158 175 180 187 242 265 269 379 384 419 438 466 487 501 509 542 570 596 659 661 837 909 918 983 985 994 1007 1163 1241 1248 1314 1328 1341 1384 1401 1417 1422 1450 1483 1613 2767 2855 2991 3000 3055 3064 3080", "structure_Å": "Ir1 0.00 0.00 1.75; C2 1.98 -2.29 3.77; H3 1.10 -1.91 4.29; H4 2.58 -2.93 4.43; H5 1.63 -2.91 2.91; C6 2.77 -1.17 3.18; O7 2.18 -0.12 2.75; C8 4.20 -1.34 2.99; H9 4.65 -2.17 3.53; C10 5.04 -0.21 2.76; C11 6.44 -0.17 3.21; H12 7.09 -0.28 2.31; H13 6.68 -0.97 3.93; H14 6.67 0.82 3.63; O15 4.62 0.82 2.09; C16 -1.41 1.37 1.48; O17 -2.51 1.40 2.16; C18 -1.07 -1.34 2.32; O19 -1.83 -2.29 2.29; Ir(s) -0.62 -0.31 -0.80; Ir(s) 1.19 1.51 -0.09; Ir(s) 1.79 -1.22 -0.06; Al(l) 3.28 0.73 0.85; Al(l) 4.13 -2.11 0.67; Ir(s) -1.32 2.29 -0.29; Al(l) -3.68 1.68 0.75; Al(l) -2.50 -3.22 0.69"}}, "notes": ["Where a top lies below the reactants or the products, the barrier is only the rise to the higher of those."], "doubts": ["Some of these results are doubtful; see the notes after them."], "notes_on_the_results": {"doubts": ["In rev-vdW-DF2 2 of 4 starts of Ir(acac)(CO)2* didn't stay as they were. The lowest of those became Ir(CO)* + acac* + CO*, 2.83 eV below the given state, which may be short-lived.", "Another path has a saddle in rev-vdW-DF2, at +0.11 eV from this top."]}, "run_times": ["a search for a fragment's layers with the learned potential PET-MAD (160 atoms): 3,839 s on 16 vCPUs (AMD EPYC).", "anneals by molecular dynamics, and relaxations with a learned potential, and not DFT (128 atoms): 118 s on one shared H100.", "relaxations with a learned potential, and not DFT (128 atoms): 1 s on one shared H100.", "rev-vdW-DF2 relaxation of a slab in our DFT code, 4 runs (128 atoms): 188 to 213 s each on 16 vCPUs (AMD EPYC).", "rev-vdW-DF2 single point on a slab in our DFT code, with a search for lower electronic states, 4 runs (128 to 147 atoms): 131 to 602 s each on 16 vCPUs (AMD EPYC, Intel Xeon).", "a search for a fragment's poses with the learned potential PET-MAD (147 atoms): 3,430 s on 16 vCPUs (AMD EPYC).", "a search for a step's saddles with the learned potential PET-MAD (147 atoms): 1,986 s on 16 vCPUs (AMD EPYC).", "rev-vdW-DF2 search for a saddle and its ends in our DFT code, with the learned potential PET-MAD choosing the steps (147 atoms): 2,982 s on 16 vCPUs (AMD EPYC).", "r²SCAN+rVV10 single point on a slab in our DFT code, with a search for lower electronic states, 2 runs (128 to 147 atoms): 359 to 494 s each on 16 vCPUs (Intel Xeon).", "optB88-vdW single point on a slab in our DFT code, with a search for lower electronic states, 2 runs (128 to 147 atoms): 69 to 241 s each on 16 vCPUs (AMD EPYC, Intel Xeon).", "RPBE single point on a slab in our DFT code, with a search for lower electronic states, 2 runs (128 to 147 atoms): 69 to 85 s each on 16 vCPUs (AMD EPYC).", "rev-vdW-DF2 force constants of an adsorbate by finite differences in our DFT code, 4 runs (147 atoms): 1,175 to 1,758 s each on 16 vCPUs (AMD EPYC)."]}